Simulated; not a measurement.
{"formula": "PdInGa4", "space_group": "I4/mcm", "property": "orbital make-up of the electronic states", "method": {"name": "r²SCAN, with Löwdin's projections of the states", "program": "our DFT code", "known_error": "In our tests on 61 crystals, our DFT code and VASP agreed within 0.05 eV on a centre and 1 point on a share nine times in ten, but another choice of orbitals often changes a share by 10 to 60% of itself, and typically moves a centre by 0.1 eV, or by 0.3 for an early metal's d and 0.7 for a metal's p."}, "notes": ["Our DFT code projects the states on free atoms' orbitals, made orthogonal by Löwdin's method, and our own script averages over energy, so counts and shares are approximate.", "A shell's centre is the mean energy of the middle 80% of its filled states, over all its element's atoms, and its marks are the means around their 10% and 90% points. Its count includes its share of the bonds, so a formally empty shell has one too.", "Energies are from the Fermi level, and states are counted down to −12 eV, or −17 for In 5s, In 5p, Ga 4s and Ga 4p. A shell may have gaps between its marks, so its centre is a mean and needn't be a level. Weight in a distant band can pull a mark far out, and the centre too.", "Densities of states are of both spins, and are converged to about 5%, except beside narrow peaks and in dips. Those at the Fermi level are averaged over about 0.1 eV, so beside a steep edge they take in its tail.", "The rest of the states lies in shells that aren't named, such as most elements' outer s, or in no orbital, as between the atoms. Most metals' empty p shells aren't projected on, so their neighbours' counts and shares take in part of that weight.", "These states are calculated without spin–orbit coupling, which would split In 5p."], "structure": {"cell": {"a": 6.478, "c": 10.609}, "sites": [["Pd", "4a", 0, 0, 0.25], ["In", "4c", 0, 0, 0], ["Ga", "16l", 0.143, 0.643, 0.1478]], "relaxed_in": "r²SCAN", "starting_structure": "a calculated one from the Alexandria database"}, "values": {"filled_shells": {"Pd 4d": {"electrons_per_atom": 9.2, "centre_eV": -4.17, "lower_mark_eV": -5.7, "upper_mark_eV": -2.5}, "In 5s": {"electrons_per_atom": 1.0, "centre_eV": -6.07, "lower_mark_eV": -9.5, "upper_mark_eV": -1.2}, "In 5p": {"electrons_per_atom": 1.9, "centre_eV": -4.33, "lower_mark_eV": -8.7, "upper_mark_eV": -1.0}, "Ga 4s": {"electrons_per_atom": 1.2, "centre_eV": -5.87, "lower_mark_eV": -9.9, "upper_mark_eV": -1.4}, "Ga 4p": {"electrons_per_atom": 1.9, "centre_eV": -3.84, "lower_mark_eV": -8.7, "upper_mark_eV": -0.7}}, "states_at_the_fermi_level_per_eV_per_atom": 0.25, "mean_states_per_eV_per_atom_in_ranges_from_the_fermi_level": {"−1.5 to 0 eV": 0.36, "−0.3 to 0 eV": 0.28, "0 to 0.3 eV": 0.22, "0 to 1.5 eV": 0.33}, "shares_at_the_fermi_level_percent": {"Ga 4p": 56, "Ga 4s": 19, "In 5p": 8, "Pd 4d": 8, "In 5s": 4, "the rest": 4}, "states_at_the_fermi_level_per_eV_per_atom_of_its_element": {"Pd 4d": 0.12, "In 5s": 0.067, "In 5p": 0.13, "Ga 4s": 0.073, "Ga 4p": 0.22}}, "ground_state": {"method": "r²SCAN", "program": "our DFT code", "energy_above_hull_meV_per_atom": 68, "magnetic_order": "none"}, "notes_on_the_results": {"notes": ["Within 1.5 eV of the Fermi level the density of states, per eV and atom and averaged over about 0.1 eV, is highest (0.47) at −1.25 eV. Within 1.5 eV of the Fermi level it is lowest (0.21) at +0.20 eV."]}, "run_times": {"this_property": ["Our DFT code, r²SCAN single point with density of states (12 atoms, 7×7×7 k-mesh, 13×13×13 k-mesh for the density of states): 25 s on 16 vCPUs (AMD EPYC)."]}}